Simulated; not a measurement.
{"formula": "BaTh(PO4)2", "space_group": "C2/c", "property": "lattice thermal conductivity", "of": {"temperature_K": 600}, "method": {"name": "the phonons' Boltzmann equation with three-phonon, four-phonon and isotope scattering, and wave-like tunnelling between branches, on forces from r²SCAN", "program": "The DFT code, phono3py 4.13 and FourPhonon 1.3, with our own scripts for the force constants", "known_error": "In our test of r²SCAN near 300 K on 7 crystals with such strongly damped phonons, it was typically a factor of 1.4 from the measured value, and mostly too low."}, "notes": ["The crystal is taken as perfectly ordered, and any mixing of its elements on one kind of site, as in a solid solution, would usually lower the conductivity, and greatly if their masses differ widely.", "The conductivity is a mean over directions, for the perfect lattice as it is at 0 K, whether or not that survives to this temperature.", "The force constants were fitted to the forces in 70 randomly displaced supercells, with Born charges found by perturbation theory with r²SCAN.", "The strongest bonds set the cubic forces' share, which says little of a loosely held atom.", "The carriers' medians are weighted by the heat that each mode carries, and that of the free path needn't be the product of the other two. These medians follow whichever modes still carry the heat, so more scattering can raise them.", "Branches are counted from the lowest at each wavevector.", "The phonons' mesh has 270 wavevectors, and a listed mode's share of the heat is that of all its equivalent wavevectors together. The modes nearest Γ also stand for the longer waves that the mesh misses, so their shares, and those of the lowest frequencies, depend on the mesh. The four-phonon rates are sampled at random, so the lifetime and share of a mode that is scattered mostly that way can be far off.", "Tunnelling between branches is in the conductivity, and is left out of the shares of the heat and of the medians.", "Wavevectors q are in the reciprocal axes of the conventional cell.", "The vibrations are calculated without spin–orbit coupling, which can shift them with such heavy atoms.", "The remaining notes are on the crystal's structure and ground state.", "The gap in r²SCAN is typically 20 to 30% too narrow, by our tests.", "With spin–orbit coupling a gap in r²SCAN is usually too narrow, so it needn't be nearer the real one than the gap without."], "caution": "Some of these results are doubtful; see the notes after them.", "structure": {"cell": {"a": 12.769, "b": 5.453, "c": 9.544, "beta": 101.76}, "sites": [["Ba", "4c", 0.25, 0.25, 0], ["Th", "4e", 0, 0.1774, 0.25], ["P", "8f", 0.0919, 0.2654, 0.6089], ["O", "8f", 0.0267, 0.1905, 0.9116], ["O", "8f", 0.1112, 0.4819, 0.1801], ["O", "8f", 0.1274, 0.2775, 0.4641], ["O", "8f", 0.1537, 0.0603, 0.7034]], "relaxed_in": "r²SCAN", "starting_structure": "a calculated one from the Materials Project"}, "values": {"conductivity_W_per_m_K": 0.94, "conductivity_by_axis_W_per_m_K": {"a": 0.73, "b": 1.1, "c": 1.0}, "principal_conductivities_W_per_m_K": [0.7, 1.0, 1.1], "isotopically_pure_conductivity_W_per_m_K": 0.95, "conductivity_in_100_nm_grains_W_per_m_K": 0.9, "conductivity_by_axis_within_one_100_nm_grain_W_per_m_K": {"a": 0.69, "b": 1.1, "c": 0.96}, "frequency_below_which_heat_is_carried_in_100_nm_grains_cm-1": {"50%": 52, "90%": 558}, "percent_of_heat_by_the_lowest_three_branches_in_100_nm_grains": 51, "lattice_thermal_diffusivity_mm2_per_s": 0.35, "isochoric_heat_capacity_MJ_per_m3_K": 2.67, "heat_carriers": {"median_free_path_nm": 3.1, "median_speed_km_per_s": 2.0, "median_lifetime_ps": 1.7, "percent_of_heat_capacity_that_carries_half_the_heat": 1.2}, "frequency_below_which_heat_is_carried_cm-1": {"50%": 47, "90%": 547}, "percent_of_heat_by_frequency_cm-1": {"0 to 100": 73, "100 to 200": 8, "200 to 300": 5, "300 to 400": 0, "400 to 500": 2, "500 to 600": 5, "600 to 700": 3, "over 700": 4}, "percent_of_heat_by_branch": {"1": 15, "2": 21, "3": 18, "4": 3, "5": 3, "6": 2, "7 to 72": 38}, "modes_that_carry_the_most_heat": [{"branch": 2, "at": "q = (0, 0, 1/5)", "equivalent_wavevectors": 2, "frequency_cm-1": 21, "speed_km_per_s": 2.9, "lifetime_ps": 14, "percent_of_heat": 3.6}, {"branch": 3, "at": "q = (1/3, 0, 0)", "equivalent_wavevectors": 2, "frequency_cm-1": 39, "speed_km_per_s": 4.2, "lifetime_ps": 5.2, "percent_of_heat": 3.5}, {"branch": 3, "at": "q = (0, 1/9, 0)", "equivalent_wavevectors": 2, "frequency_cm-1": 34, "speed_km_per_s": 4.6, "lifetime_ps": 5.1, "percent_of_heat": 3.1}, {"branch": 2, "at": "q = (0, 1/9, 0)", "equivalent_wavevectors": 2, "frequency_cm-1": 21, "speed_km_per_s": 3.0, "lifetime_ps": 10, "percent_of_heat": 2.7}, {"branch": 3, "at": "q = (0, 1/9, 1/5)", "equivalent_wavevectors": 4, "frequency_cm-1": 47, "speed_km_per_s": 3.7, "lifetime_ps": 3.1, "percent_of_heat": 2.3}, {"branch": 3, "at": "q = (0, 0, 1/5)", "equivalent_wavevectors": 2, "frequency_cm-1": 29, "speed_km_per_s": 3.9, "lifetime_ps": 4.2, "percent_of_heat": 1.9}, {"branch": 3, "at": "q = (1/3, 1/9, 0)", "equivalent_wavevectors": 4, "frequency_cm-1": 46, "speed_km_per_s": 3.6, "lifetime_ps": 2.5, "percent_of_heat": 1.9}, {"branch": 1, "at": "q = (1/3, 1/9, 0)", "equivalent_wavevectors": 4, "frequency_cm-1": 24, "speed_km_per_s": 2.7, "lifetime_ps": 4.2, "percent_of_heat": 1.9}], "heat_capacity_weighted_anharmonic_linewidth_percent_of_frequency": 5.8, "cubic_forces_at_classical_thermal_displacements_percent_of_harmonic": 18, "four_phonon_percent_of_heat_carrying_phonons_scattering": 20, "tunnelling_percent_of_conductivity": 44}, "ground_state": {"method": "r²SCAN", "program": "dft", "energy_above_hull_meV_per_atom": 0, "magnetic_order": "none"}, "notes_on_the_results": {"notes": ["The direction of the lowest principal value lies 5° from the normal to b and c.", "The conductivity would be 16% higher without four-phonon scattering, and unchanged in the relaxation-time approximation.", "Our own correction for the longest sound waves, which phono3py's mesh samples poorly, gives 8% of the conductivity.", "The grains' walls are taken to scatter every phonon. The conductivity in grains includes 0.42 W/(m K) of tunnelling, which was calculated again with the walls' scattering added to the modes' widths. The values by axis within one grain include tunnelling.", "Tunnelling isn't calculated again for the mean values without four-phonon scattering and with one isotope of each element, but is held at 0.42 W/(m K).", "By the fitted force constants, the lowest optical mode at Γ is 51 cm⁻¹, with 90% of its kinetic energy on Ba; and the lowest mode of the waves that double the cell, at the zone-boundary point q = (1, 0, 0), is 29 cm⁻¹, moving the atoms mostly along b, with 57% of its kinetic energy on Th, 29% on O and 14% on P. Under 40 cm⁻¹ the fit can be off by tens of cm⁻¹, and can hide a weak instability. A mode can be low because its atoms are heavy, so these shares needn't show which atom is held most loosely.", "At 600 K its phonons are strongly damped. Heat then also shifts their frequencies, which is left out, and can change the value by a third or more.", "A separate calculation of its harmonic spectrum, by frozen waves, found no imaginary mode at its own wavevectors."]}, "run_times": {"this_property": ["Drawing of randomly displaced supercells: 3 s on 4 vCPUs (AMD EPYC).", "r²SCAN single point, 74 runs: from 10 s (72 atoms, 4 k-points) to 38 s (120 atoms, 4 k-points) on 16 vCPUs, summing to 24 min.", "r²SCAN DFPT permittivity and Born charges with their ground state (24 atoms, 30 k-points, further k-points of its own for the field's response): 13 s on 16 vCPUs (AMD EPYC).", "phono3py and FourPhonon, phonon Boltzmann transport with three-phonon scattering and randomly sampled four-phonon processes, after a fit of force constants to given forces (24 atoms, 270 three-phonon q-points): 6.8 min on 16 vCPUs (Intel Xeon).", "Together these used 8.3 vCPU-hours."]}}